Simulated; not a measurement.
{"formula": "LiAgPdF6", "space_group": "P-31c", "property": "orbital make-up of the electronic states", "method": {"name": "r²SCAN, with Löwdin's projections of the states", "program": "our DFT code", "known_error": "In our tests on 61 crystals, our DFT code and VASP agreed within 0.05 eV on a centre and 1 point on a share nine times in ten, but another choice of orbitals often changes a share by 10 to 60% of itself, and typically moves a centre by 0.1 eV, or by 0.3 for an early metal's d and 0.7 for a metal's p."}, "notes": ["Our DFT code projects the states on free atoms' orbitals, made orthogonal by Löwdin's method, and our own script averages over energy, so counts and shares are approximate.", "A shell's centre is the mean energy of the middle 80% of its filled states, over all its element's atoms, and its marks are the means around their 10% and 90% points. Its count includes its share of the bonds, so a formally empty shell has one too.", "What a shell has below the lowest energy that is counted, as in the 2s bands of N, O and F, is left out, so its count can be short.", "Energies are from the valence-band top, and states are counted down to −12 eV. A shell may have gaps between its marks, so its centre is a mean and needn't be a level. Weight in a distant band can pull a mark far out, and the centre too.", "The shares of the highest filled and the lowest empty state are means over any states that are degenerate with them. Those within 0.3 eV can differ, since a flatter band nearby can outweigh that state.", "The rest of the states lies in shells that aren't named, such as most elements' outer s, or in no orbital, as between the atoms. Most metals' empty p shells aren't projected on, so their neighbours' counts and shares take in part of that weight.", "The remaining notes are on the crystal's structure and ground state.", "r²SCAN puts Cu's and Ag's filled d levels too high, so such a compound's gap is typically 1 to 2 eV too narrow, and can close."], "values": {"filled_shells": {"Ag 4d": {"electrons_per_atom": 9.8, "centre_eV": -0.9, "lower_mark_eV": -2.9, "upper_mark_eV": -0.1}, "Pd 4d": {"electrons_per_atom": 7.6, "centre_eV": -4.25, "lower_mark_eV": -6.9, "upper_mark_eV": -1.5}, "F 2p": {"electrons_per_atom": 5.6, "centre_eV": -4.13, "lower_mark_eV": -6.3, "upper_mark_eV": -2.2}}, "shares_within_0.3_eV_of_the_valence_band_top_percent": {"Ag 4d": 73, "F 2p": 20, "Pd 4d": 5, "the rest": 2}, "shares_within_0.3_eV_of_the_conduction_band_bottom_percent": {"Pd 4d": 50, "F 2p": 41, "Ag 4d": 3, "the rest": 6}, "shares_of_the_highest_filled_state_percent": {"Ag 4d": 71, "F 2p": 23, "Pd 4d": 4, "the rest": 1}, "shares_of_the_lowest_empty_state_percent": {"Pd 4d": 52, "F 2p": 39, "the rest": 8}}, "structure": {"cell": {"a": 5.16, "c": 10.209}, "sites": [["Li", "2c", "1/3", "2/3", 0.25], ["Ag", "2b", 0, 0, 0], ["Pd", "2d", "2/3", "1/3", 0.25], ["F", "12i", 0.0141, 0.3623, 0.6444]], "relaxed_in": "r²SCAN", "starting_structure": "a calculated one from the Alexandria database"}, "ground_state": {"method": "r²SCAN", "program": "our DFT code", "energy_above_hull_meV_per_atom": 1, "magnetic_order": "none"}, "run_times": {"this_property": ["Our DFT code, r²SCAN single point with density of states (18 atoms, 108 k-points, 1,014-point k-mesh for the density of states): 30 s on 16 vCPUs (Intel Xeon)."]}}